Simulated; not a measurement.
{"formula": "Sr3AlP3", "space_group": "Cmce", "property": "point defect", "of": {"defect": "interstitial Sr"}, "method": {"name": "r²SCAN+rVV10 supercell at one k-point, searched from several starting structures in PBEsol, corrected for its size, and set against HSE06's band edges", "program": "VASP 6.6.1, with our DFT code for the band edges and the permittivity, and pydefect 0.10.1 for the correction"}, "notes": ["Charges from +2 to 0 were calculated, in a supercell of 56 atoms whose images lie 9.9 Å apart. There, at one mean-value k-point, away from Γ, VASP relaxed six defect structures with PBEsol, and then, with r²SCAN+rVV10, the best at each charge that the defect held. A relaxation stops, often at its first step in the second functional, once it is predicted to gain under 4 meV more in the first or 8 meV in the second, and that gain is counted. One that runs out of steps may have up to 50 meV left. The size correction (after Kumagai and Oba) uses a static permittivity of 14.5 to 16.3 by axis.", "Only its likeliest places were calculated, so a lower one may have been missed. Only the nearest neighbours are listed, so longer bonds may be left out.", "The remaining notes are on the crystal's structure and ground state.", "The gap in r²SCAN+rVV10 is typically 20 to 30% too narrow, by our tests."], "caution": "Some of these results are doubtful; see the notes after them.", "values": {"host_band_gap_eV": 1.79, "stable_charges": [2, 1, 0], "further_charges_may_be_stable": true, "transition_levels": [{"charges": "+2/+1", "above_valence_band_eV": 1.66, "below_conduction_band_eV": 0.14, "kind": "shallow donor"}, {"charges": "+1/0", "above_valence_band_eV": 1.76, "below_conduction_band_eV": 0.03, "kind": "shallow donor"}], "formation_energy_with_fermi_level_at_valence_band_top_eV": {"+2": 0.6, "+1": 2.26, "0": 4.02}, "formation_energy_with_fermi_level_in_mid_gap_eV": 2.4, "growth_for_these_energies": {"favours_the_defect": "most", "chemical_potentials_from_elements_at_0_K_eV": {"Sr": -0.58}, "in_equilibrium_with": ["solid Sr₃P₂ from the Materials Project", "solid SrAl₄ from the Materials Project"]}, "opposite_growth": {"chemical_potentials_from_elements_at_0_K_eV": {"Sr": -1.91}, "in_equilibrium_with": ["solid Sr₃Al₂P₄ from the Materials Project", "solid SrP from the Materials Project"], "adds_to_formation_energy_eV": 1.33}}, "structure": {"cell": {"a": 18.642, "b": 6.435, "c": 12.372}, "sites": [["Sr", "8f", 0, 0.1688, 0.1529], ["Sr", "16g", 0.1772, 0.1848, 0.8684], ["Al", "8d", 0.4159, 0, 0], ["P", "8f", 0, 0.2075, 0.4003], ["P", "16g", 0.1576, 0.2004, 0.6189]], "relaxed_in": "r²SCAN+rVV10", "starting_structure": "a calculated one from the Alexandria database"}, "ground_state": {"method": "r²SCAN+rVV10", "program": "our DFT code", "energy_above_hull_meV_per_atom": 0, "magnetic_order": "none"}, "notes_on_the_results": {"notes": ["Aligned by the mean electrostatic potential, HSE06's valence-band top lies 0.29 eV below r²SCAN+rVV10's, and its conduction-band bottom 0.12 eV above r²SCAN+rVV10's, whose gap is 1.39 eV with the supercell's settings. Unless it is said below, a deep level stays put while those edges move, so its depth changes by that edge's shift.", "The level (+2/+1) is shallow: no deeper state of its electron was found by a search that began in PBEsol, and a hydrogen-like model with a calculated band mass of 0.6 free-electron masses binds it by roughly 0.14 eV. The level (+1/0) is shallow: no deeper state of its electron was found by a search that began in PBEsol, and a hydrogen-like model with a calculated band mass of 0.6 free-electron masses binds it by roughly 0.034 eV.", "At a charge of +2, it has 4 P at 2.81 Å, 4 Sr at 3.10 Å and 2 Al at 3.24 Å.", "From its element at 0 K, whatever else that would form, it costs 0.58 eV less.", "No run was made at a negative charge, since the search stops where PBEsol shows no level of the defect's own for more electrons, so such a state isn't ruled out.", "The remaining notes are on the crystal's structure and ground state.", "Learned potentials relaxed some other structures of this formula and put them higher, and DFT didn't calculate them, so one may still be lower."], "on_the_method": {"known_error": "This sort of defect wasn't checked systematically, but donors' levels deeper than 0.1 eV were 0.4 eV from measured ones on average, and anion vacancies' 0.6 eV; formation energies were 0.5 eV off for Schottky and Frenkel pairs, nearly all in halides, and a like calculation of neutral oxygen vacancies was 0.8 eV off."}}, "run_times": {"this_property": ["Our DFT code, r²SCAN single point (28 atoms, 12 k-points): 15 s on 4 vCPUs (AMD EPYC).", "Our DFT code, r²SCAN single point (28 atoms, 48 k-points): 19 s on 16 vCPUs (AMD EPYC).", "Our DFT code, r²SCAN single point with band energies (28 atoms, 12 k-points, bands at 31 k-points): 17 s on 16 vCPUs (AMD EPYC).", "Our DFT code, r²SCAN single point with band energies (28 atoms, 12 k-points, bands at 4 k-points): 19 s on 4 vCPUs (AMD EPYC).", "Our DFT code, HSE06 single point (28 atoms, 12 k-points): 90 s on 32 vCPUs (AMD EPYC).", "Our DFT code, r²SCAN single point with band energies (28 atoms, 45 k-points, bands at 4 k-points): 10 s on 16 vCPUs (AMD EPYC).", "Our DFT code, r²SCAN DFPT Γ-point phonons, permittivity and Born charges with their ground state (28 atoms, 45 k-points, further k-points of its own for the field's response): 3.6 min on 16 vCPUs (AMD EPYC).", "pydefect, finite-size charge corrections, 6 runs: 3 to 4 s each on 4 vCPUs (AMD EPYC), summing to 19 s.", "Its runs, timed or not, include those on the perfect crystal, and any on an element, but not those behind its hull of competing phases."]}}